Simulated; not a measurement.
{"formula": "KLi6SbO6", "space_group": "R-3m", "property": "band gap", "method": {"name": "HSE06, without phonons or spin–orbit coupling, but for the values that name the coupling", "program": "dft", "known_error": "In our tests on crystals other than halides to which it gave 4 to 6 eV, HSE06 missed 14 measured band gaps by 0.4 eV on average, nearly always too narrow, and 28 edges of absorption by as much, either way."}, "notes": ["The change that spin–orbit coupling makes to the gap is from HSE06 made self-consistent with it."], "structure": {"cell": {"a": 8.23, "c": 7.139}, "sites": [["K", "3a", 0, 0, 0], ["Li", "18g", 0.3435, 0, 0.5], ["Sb", "3b", 0, 0, 0.5], ["O", "18h", 0.1182, 0.8818, 0.655]], "relaxed_in": "r²SCAN", "starting_structure": "a calculated one, made by putting other elements into a structure from the Materials Project or the Crystallography Open Database and relaxing it with the learned potential PET-OMat"}, "values": {"band_gap_eV": 5.21, "gap_type": "direct", "valence_top_at": "Γ", "conduction_bottom_at": "Γ", "least_direct_gap_eV": 5.21, "band_gap_with_spin_orbit_eV": 5.21, "least_direct_gap_with_spin_orbit_eV": 5.21}, "ground_state": {"method": "r²SCAN", "program": "dft", "energy_above_hull_meV_per_atom": 0, "band_gap_eV": 4.15, "band_gap_with_spin_orbit_eV": 4.15, "magnetic_order": "none"}, "run_times": {"this_property": ["HSE06 single point with band energies (14 atoms, 54 k-points, bands at 2 k-points): 18 s on 16 vCPUs (AMD EPYC).", "HSE06 single point (14 atoms, 28 k-points): 7 s on 16 vCPUs (AMD EPYC).", "HSE06+SOC single point (14 atoms, 28 k-points): 47 s on 16 vCPUs (Intel Xeon).", "Together these used 19 vCPU-minutes."]}}